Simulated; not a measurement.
{"formula": "TiCrAs2", "space_group": "P-3m1", "property": "orbital make-up of the electronic states", "method": {"name": "r²SCAN, with Löwdin's projections of the states", "program": "our DFT code", "known_error": "In our tests on 61 crystals, our DFT code and VASP agreed within 0.05 eV on a centre and 1 point on a share nine times in ten, but another choice of orbitals often changes a share by 10 to 60% of itself, and typically moves a centre by 0.1 eV, or by 0.3 for an early metal's d and 0.7 for a metal's p."}, "notes": ["Our DFT code projects the states on free atoms' orbitals, made orthogonal by Löwdin's method, and our own script averages over energy, so counts and shares are approximate.", "A shell's centre is the mean energy of the middle 80% of its filled states, over all its element's atoms, and its marks are the means around their 10% and 90% points. Its count includes its share of the bonds, so a formally empty shell has one too.", "Energies are from the Fermi level, and states are counted down to −17 eV. A shell may have gaps between its marks, so its centre is a mean and needn't be a level. Weight in a distant band can pull a mark far out, and the centre too.", "Densities of states are of both spins, and are converged to about 5%, except beside narrow peaks and in dips. Those at the Fermi level are averaged over about 0.1 eV, so beside a steep edge they take in its tail.", "The rest of the states lies in shells that aren't named, such as most elements' outer s, or in no orbital, as between the atoms. Most metals' empty p shells aren't projected on, so their neighbours' counts and shares take in part of that weight.", "The remaining notes are on the crystal's structure and ground state.", "A non-collinear magnetic order, of which none was calculated, may be lower.", "r²SCAN can give a metal moments that are too large, or that the real one lacks, and can choose the wrong order."], "caution": "The crystal's structure or ground state is in some doubt; see the notes after the results.", "values": {"filled_shells": {"Ti 3d": {"electrons_per_atom": 2.9, "centre_eV": -2.32, "lower_mark_eV": -6.3, "upper_mark_eV": -0.3}, "Cr 3d": {"electrons_per_atom": 5.0, "centre_eV": -2.47, "lower_mark_eV": -5.1, "upper_mark_eV": -1.0}, "As 4s": {"electrons_per_atom": 1.6, "centre_eV": -11.47, "lower_mark_eV": -12.5, "upper_mark_eV": -9.4}, "As 4p": {"electrons_per_atom": 3.8, "centre_eV": -3.56, "lower_mark_eV": -5.5, "upper_mark_eV": -1.7}}, "states_at_the_fermi_level_per_eV_per_atom": 0.36, "mean_states_per_eV_per_atom_in_ranges_from_the_fermi_level": {"−1.5 to 0 eV": 0.49, "−0.3 to 0 eV": 0.42, "0 to 0.3 eV": 0.51, "0 to 1.5 eV": 0.78}, "shares_at_the_fermi_level_percent": {"Ti 3d": 53, "Cr 3d": 29, "As 4p": 13, "As 4s": 1, "the rest": 4}, "states_at_the_fermi_level_per_eV_per_atom_of_its_element": {"Ti 3d": 0.76, "Cr 3d": 0.41, "As 4s": 0.01, "As 4p": 0.096}}, "structure": {"cell": {"a": 3.619, "c": 6.014}, "sites": [["Ti", "1a", 0, 0, 0], ["Cr", "1b", 0, 0, 0.5], ["As", "2d", "1/3", "2/3", 0.2593]], "relaxed_in": "r²SCAN", "starting_structure": "a calculated one from the Materials Project"}, "ground_state": {"method": "r²SCAN", "program": "our DFT code", "energy_above_hull_meV_per_atom": 0, "magnetic_order": "antiferromagnetic"}, "notes_on_the_results": {"notes": ["Within 1.5 eV of the Fermi level the density of states, per eV and atom and averaged over about 0.1 eV, is highest (1.28) at the upper end of that range. Within 1.5 eV of the Fermi level it is lowest (0.25) at −0.75 eV.", "The remaining notes are on the crystal's structure and ground state.", "In its magnetic order, a distortion strains the crystal by up to 0.7% and shifts atoms by up to 0.10 Å, which is averaged out in the structure that is given."]}, "run_times": {"this_property": ["Our DFT code, r²SCAN single point with density of states (16 atoms, 160 k-points, 1,152-point k-mesh for the density of states, spin-polarised): 91 s on 16 vCPUs (AMD EPYC)."]}}